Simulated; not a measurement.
{"formula": "SbCl2F5", "space_group": "P-1", "property": "Bader charges", "method": {"name": "r²SCAN+rVV10, with Bader's analysis of the density", "program": "our DFT code", "known_error": "In our tests on over 100 crystals, our DFT code's and VASP's mean charges of an element differed by 0.01 e in the median, and by about 0.3 e at most, in perchlorates, where our DFT code's match a calculation with all the electrons."}, "notes": ["Sites are numbered by element in the order of the structure's list, and are given only where an element's atoms differ by 0.05 e or more.", "A Bader charge is not an oxidation state: in a salt it's usually smaller, and in an alloy it also counts how the atoms share the space.", "Our own script averages the atoms' charges, and gives any maximum of the density on a bond between two like atoms of a non-metal or metalloid to those atoms.", "The values leave out spin–orbit coupling.", "The remaining notes are on the crystal's structure and ground state.", "The gap of a halide in r²SCAN+rVV10 is typically 25 to 35% too narrow, by our tests."], "structure": {"cell": {"a": 4.041, "b": 6.315, "c": 6.211, "alpha": 99.54, "beta": 89.97, "gamma": 85.64}, "sites": [["Sb", "1a", 0, 0, 0], ["Cl", "2i", 0.3997, 0.5339, 0.3619], ["F", "1d", 0.5, 0, 0], ["F", "2i", 0.0347, 0.7114, 0.0296], ["F", "2i", 0.0099, 0.9233, 0.6992]], "relaxed_in": "r²SCAN+rVV10", "starting_structure": "a calculated one from the Alexandria database"}, "values": {"mean_charges_e": {"Sb": 3.38, "Cl": 0.01, "F": -0.68}, "charges_of_unlike_sites_e": {"F1": -0.75, "F2": -0.67, "F3": -0.66}, "mean_basin_volumes_Å3": {"Sb": 8.5, "Cl": 29.8, "F": 16.2}}, "ground_state": {"method": "r²SCAN+rVV10", "program": "our DFT code", "energy_above_hull_meV_per_atom": 40, "magnetic_order": "none"}, "notes_on_the_results": {"notes": ["The basins leave out 4% of the cell, where the density is under 0.001 electrons per bohr³."]}, "run_times": {"this_property": ["Our DFT code, r²SCAN+rVV10 single point with Bader charges (8 atoms, 240 k-points): 10 s on 16 vCPUs (Intel Xeon)."]}}